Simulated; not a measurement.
{"formula": "HfZr2Co4As4", "space_group": "Pm", "property": "electric field gradients and quadrupole couplings", "method": {"name": "r²SCAN", "program": "dft", "known_error": "In our tests on 74 crystals, none a known magnet or with a U, 83 quadrupole couplings lay typically 10% from the measured ones, but small ones can be far off, and in four salts with nearly degenerate d orbitals Fe's Mössbauer splittings were mostly 1.6 to 3 times too large."}, "notes": ["The gradients are for atoms at rest. Vzz is the tensor's principal value of largest size. A coupling is the size of eQVzz/h, for the isotope's tabulated quadrupole moment Q (Stone, IAEA, INDC(NDS)-0833, 2021). A site's number counts its element's sites in the structure's order.", "Spin–orbit coupling is left out, which can move the gradients at and beside Hf. In our tests it moved some heavy elements' by next to nothing, and Bi's in Bi₂Se₃ by over half.", "The gradients are those of the magnetic state, whose order, uneven filling of the orbitals or slight distortion can give a site a gradient or an asymmetry that the structure's symmetry forbids. Where it makes a site's atoms differ, the largest is given. An NQR line leaves out the hyperfine field of that order, which would split it.", "The remaining notes are on the crystal's structure and ground state.", "r²SCAN puts the magnetic metals Cr, Fe and Co too low in energy beside many of their compounds, so one that has been made can seem unstable, most of all where that element is among its competing phases.", "r²SCAN can give a metal moments that are too large, or that the real one lacks, and can choose the wrong order."], "caution": "Some of these results are doubtful; see the notes after them.", "structure": {"cell": {"a": 6.383, "b": 3.866, "c": 7.099, "beta": 92.22}, "sites": [["Hf", "1a", 0, 0, 0], ["Zr", "1a", 0.4911, 0, 0.8569], ["Zr", "1b", 0.5288, 0.5, 0.4737], ["Co", "1a", 0.3941, 0, 0.2251], ["Co", "1a", 0.8787, 0, 0.6258], ["Co", "1b", 0.1613, 0.5, 0.7186], ["Co", "1b", 0.6671, 0.5, 0.1121], ["As", "1a", 0.2289, 0, 0.5303], ["As", "1a", 0.7668, 0, 0.2998], ["As", "1b", 0.286, 0.5, 0.0699], ["As", "1b", 0.7873, 0.5, 0.7921]], "relaxed_in": "r²SCAN", "starting_structure": "a calculated one from the Open Quantum Materials Database"}, "values": {"sites": {"Hf": {"Vzz_1e21_V_per_m2": 7.2, "asymmetry": 0.63, "isotope": "177Hf", "quadrupole_coupling_size_MHz": 587, "highest_NQR_line_MHz": 120}, "Zr1": {"Vzz_1e21_V_per_m2": -4.68, "asymmetry": 0.05, "isotope": "91Zr", "quadrupole_coupling_size_MHz": 19.9, "highest_NQR_line_MHz": 5.97}, "Zr2": {"Vzz_1e21_V_per_m2": -7.32, "asymmetry": 0.64, "isotope": "91Zr", "quadrupole_coupling_size_MHz": 31.2, "highest_NQR_line_MHz": 8.76}, "Co1": {"Vzz_1e21_V_per_m2": 3.53, "asymmetry": 0.87, "isotope": "59Co", "quadrupole_coupling_size_MHz": 35.8, "highest_NQR_line_MHz": 7.06}, "Co2": {"Vzz_1e21_V_per_m2": -2.11, "asymmetry": 0.65, "isotope": "59Co", "quadrupole_coupling_size_MHz": 21.4, "highest_NQR_line_MHz": 4.38}, "Co3": {"Vzz_1e21_V_per_m2": 8.85, "asymmetry": 0.27, "isotope": "59Co", "quadrupole_coupling_size_MHz": 89.9, "highest_NQR_line_MHz": 19.1}, "Co4": {"Vzz_1e21_V_per_m2": 4.01, "asymmetry": 0.64, "isotope": "59Co", "quadrupole_coupling_size_MHz": 40.7, "highest_NQR_line_MHz": 8.34}, "As1": {"Vzz_1e21_V_per_m2": 3.56, "asymmetry": 0.03, "Vzz_axis": "at 84° to its shortest bond (to Co)", "isotope": "75As", "quadrupole_coupling_size_MHz": 26.8, "highest_NQR_line_MHz": 13.4}, "As2": {"Vzz_1e21_V_per_m2": -8.81, "asymmetry": 0.94, "Vzz_axis": "towards a neighbouring Hf", "isotope": "75As", "quadrupole_coupling_size_MHz": 66.2, "highest_NQR_line_MHz": 37.7}, "As3": {"Vzz_1e21_V_per_m2": 7.86, "asymmetry": 0.48, "Vzz_axis": "towards a neighbouring Co", "isotope": "75As", "quadrupole_coupling_size_MHz": 59.1, "highest_NQR_line_MHz": 30.7}, "As4": {"Vzz_1e21_V_per_m2": 2.83, "asymmetry": 0.26, "Vzz_axis": "at 56° to its shortest bond (to Co)", "isotope": "75As", "quadrupole_coupling_size_MHz": 21.3, "highest_NQR_line_MHz": 10.8}}}, "ground_state": {"method": "r²SCAN", "program": "dft", "energy_above_hull_meV_per_atom": 81, "magnetic_order": "antiferromagnetic", "kind_of_order_is_decided_in_this_method": false}, "notes_on_the_results": {"notes": ["By Löwdin's projections, As1's p orbital along the axis of Vzz holds 1.27 electrons, and the two across it 1.30 each on average; As2's p orbital along the axis of Vzz holds 1.34 electrons, and the two across it 1.25 each on average; As3's p orbital along the axis of Vzz holds 1.26 electrons, and the two across it 1.31 each on average. These counts move charge from anions to cations, so they compare only between sites with like neighbours, and to about 0.03 electron. In our tests an imbalance of under 0.2 electron followed the gradient poorly.", "At Hf, Zr1, Zr2, Co1, Co2, Co3 and Co4, a coarser mesh of k-points may change the gradient by up to a quarter, or by 0.04 × 10²¹ V/m² where it is small.", "Where the asymmetry is near 1, Vzz's sign and axis say little.", "The remaining notes are on the crystal's structure and ground state.", "The magnetic order is undecided, since the lowest states are too close to rank with confidence."]}, "run_times": {"this_property": ["r²SCAN single point with electric field gradients, 2 runs (22 atoms, spin-polarised): 5.4 min (264 k-points) and 8.1 min (560 k-points) on 16 vCPUs (Intel Xeon).", "r²SCAN single point (22 atoms, 256 k-points, spin-polarised): 4.7 min on 16 vCPUs (Intel Xeon).", "Together these used 4.9 vCPU-hours."]}}